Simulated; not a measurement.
{"formula": "BaZrS3", "space_group": "Pnma", "property": "the band gap in LAK, TASK, mTASK or HLE17, semilocal stand-ins for a hybrid", "method": {"name": "a meta-GGA made for gaps, starting from the crystal as relaxed in r²SCAN+rVV10", "program": "VASP 6.6.1", "settings": {"functional": "HLE17"}, "run_in": "HLE17", "in_general": "Each meta-GGA is self-consistent on the ground state's structure and magnetic order, without spin–orbit coupling. Against measured gaps, our mean signed errors for s–p semiconductors and for insulators over 4.5 eV were: TASK +0.1 and −0.5 eV, mTASK +0.4 and +0.5, LAK −0.2 and −2.4, HLE17 −0.3 and −1.7, and r²SCAN −0.6 and −2.5. All were low for oxides with empty d shells, and TASK averaged −0.7 in oxides and fluorides. VASP gives the levels, and our own scripts find the band edges. Any check in GPAW calls Libxc through a wrapper of our own for LAK and HLE17, and makes some of its PAW files afresh.", "caveats": ["HLE17's authors scaled its exchange and correlation empirically, partly to match semiconductors' measured band gaps, and this crystal may have been among those used."]}, "values": {"band_gap_in_HLE17_in_eV": 1.39, "excess_of_the_least_direct_gap_over_the_band_gap_in_HLE17_in_eV": 0.03}, "structure": {"cell": {"a": 7.098, "b": 9.993, "c": 7.011}, "sites": [["Ba", "4c", 0.0467, 0.25, 0.4902], ["Zr", "4a", 0, 0, 0], ["S", "4c", 0.4951, 0.25, 0.5633], ["S", "8d", 0.2105, 0.533, 0.7105]], "relaxed_in": "r²SCAN+rVV10", "starting_structure": "a calculated one from the Materials Project"}, "notes_on_the_results": {"notes": ["Band gap in HLE17, by VASP, on the structure that r²SCAN+rVV10 gave: 1.39 eV, indirect, from the zone-boundary point k = (0.5, 0, 0.5) to Γ. The least direct gap is 1.42 eV, at Γ. Here k is in the reciprocal axes of the conventional cell.", "Band gap in r²SCAN+rVV10 itself, by our DFT code in the ground state: 1.33 eV, direct, at Γ."]}, "run_times": {"this_calculation": ["VASP, HLE17 ground state and band-edge search (20 atoms, 24 k-points): 18 min on 16 vCPUs (AMD EPYC)."]}}